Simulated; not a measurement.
{"formula": "BiMgPtO6", "space_group": "P4_2nm", "property": "band gap", "method": {"name": "HSE06, without phonons or spin–orbit coupling", "program": "dft", "known_error": "We have no test on such magnets, and in our tests on 44 magnetic insulators of 3d metals HSE06 missed the measured gap by 0.7 eV on average."}, "notes": ["Whether the gap is direct is judged in the zone of the magnetic cell, which is twice as large as the crystal's primitive cell and folds its bands.", "Spin–orbit coupling, which is left out, may narrow or close this gap.", "In our tests on 266 insulators with bismuth, it took 0.45 eV off the gap in the median, and up to 1.7.", "HSE06 with spin–orbit coupling isn't set up here for magnets.", "The remaining notes are on the crystal's structure and ground state.", "Without a U, r²SCAN can turn an insulating oxide or halide with moments into a metal.", "r²SCAN can give a metal moments that are too large, or that the real one lacks, and can choose the wrong order."], "caution": "Some of these results are doubtful; see the notes after them.", "values": {"band_gap_eV": 0.95, "gap_type": "indirect", "least_direct_gap_eV": 1.25, "band_gap_with_spin_orbit_eV": null, "sizes_of_the_largest_moments_within_atomic_spheres_μB": {"Pt": 0.34, "O": 0.18}}, "structure": {"cell": {"a": 4.693, "c": 9.614}, "sites": [["Bi", "2a", 0, 0, 0], ["Mg", "2a", 0, 0, 0.3344], ["Pt", "2a", 0, 0, 0.6675], ["O", "4c", 0.1843, 0.1843, 0.5048], ["O", "4c", 0.1931, 0.1931, 0.8225], ["O", "4c", 0.2071, 0.2071, 0.1719]], "relaxed_in": "r²SCAN", "starting_structure": "a calculated one from the Alexandria database"}, "ground_state": {"method": "r²SCAN", "program": "dft", "energy_above_hull_meV_per_atom": 77, "band_gap_eV": 0.0, "band_gap_with_spin_orbit_eV": 0.0, "magnetic_order": "antiferromagnetic"}, "notes_on_the_results": {"notes": ["HSE06 can hold up moments and open a false gap in a compound of a 4d or 5d metal that is really a metal, as many ruthenates and molybdates are.", "The structure was relaxed as a metal's, since r²SCAN leaves it no gap."]}, "run_times": {"this_property": ["HSE06 single point with band energies, 3 runs (36 atoms, 32 k-points, bands at 3 k-points, spin-polarised): 70 to 77 s each on 32 vCPUs (AMD EPYC), summing to 3.7 min.", "PBEsol+U single point, 6 runs (36 atoms, 9 k-points, spin-polarised): 13 to 20 s each on 4 vCPUs (AMD EPYC), summing to 92 s.", "PBEsol+U search for the lowest filling of the orbitals (36 atoms, 9 k-points, spin-polarised, light settings): 19 s on 4 vCPUs (AMD EPYC).", "Together these used 2.1 vCPU-hours."]}}